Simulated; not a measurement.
{"formula": "InGaO3", "space_group": "R-3", "property": "electric field gradients and quadrupole couplings", "method": {"name": "r²SCAN", "program": "dft", "known_error": "In our tests on 74 crystals, 83 quadrupole couplings of various elements lay typically 10% from the measured ones, and within 25% four times in five, though small ones can be far off."}, "notes": ["The gradients are for atoms at rest. Vzz is the tensor's principal value of largest size. A coupling is the size of eQVzz/h, for the isotope's tabulated quadrupole moment Q (Stone, IAEA, INDC(NDS)-0833, 2021).", "Spin–orbit coupling is left out, which can move the gradients at and beside In. In our tests it moved some heavy elements' by next to nothing, and Bi's in Bi₂Se₃ by over half.", "The remaining notes are on the crystal's structure and ground state.", "The gap of an oxide of Zn, Cd, In or tetravalent Sn in r²SCAN is often half the real one."], "structure": {"cell": {"a": 5.226, "c": 14.113}, "sites": [["In", "6c", 0, 0, 0.1382], ["Ga", "6c", 0, 0, 0.3504], ["O", "18f", 0.0223, 0.3797, 0.9216]], "relaxed_in": "r²SCAN", "starting_structure": "a calculated one from the Alexandria database"}, "values": {"sites": {"In": {"Vzz_1e21_V_per_m2": 5.03, "asymmetry": 0.0, "isotope": "115In", "quadrupole_coupling_size_MHz": 93.8, "highest_NQR_line_MHz": 15.6}, "Ga": {"Vzz_1e21_V_per_m2": 2.13, "asymmetry": 0.0, "Vzz_axis": "along c", "isotope": "69Ga", "quadrupole_coupling_size_MHz": 8.82, "highest_NQR_line_MHz": 4.41}, "O": {"Vzz_1e21_V_per_m2": -4.67, "asymmetry": 0.58, "isotope": "17O", "quadrupole_coupling_size_MHz": 2.89, "highest_NQR_line_MHz": 0.821}}}, "ground_state": {"method": "r²SCAN", "program": "dft", "energy_above_hull_meV_per_atom": 44, "magnetic_order": "none"}, "notes_on_the_results": {"notes": ["By Löwdin's projections, Ga's p orbital along the axis of Vzz holds 0.41 electrons, and the two across it 0.42 each on average. These counts move charge from anions to cations, so they compare only between sites with like neighbours, and to about 0.03 electron. In our tests an imbalance of under 0.2 electron followed the gradient poorly.", "The remaining notes are on the crystal's structure and ground state.", "The crystal lies 44 meV per atom above another structure of this formula, a measured one (COD 4031807) in space group P6_3/mmc."]}, "run_times": {"this_property": ["r²SCAN single point with electric field gradients (10 atoms, 7×7×7 k-mesh): 7 s on 4 vCPUs (AMD EPYC).", "r²SCAN single point (10 atoms, 7×7×7 k-mesh): 8 s on 4 vCPUs (AMD EPYC).", "Together these used 60 vCPU-seconds."]}}